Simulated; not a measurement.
{"formula": "C16H16ClNO2S", "space_group": "P-1", "property": "electric field gradients and quadrupole couplings", "method": {"name": "r²SCAN+rVV10", "program": "dft", "known_error": "In our tests on 74 crystals, 83 quadrupole couplings of various elements lay typically 10% from the measured ones, and within 25% four times in five, though small ones can be far off."}, "notes": ["The gradients are for atoms at rest. Vzz is the tensor's principal value of largest size. A coupling is the size of eQVzz/h, for the isotope's tabulated quadrupole moment Q (Stone, IAEA, INDC(NDS)-0833, 2021). A site's number counts its element's sites in the structure's order.", "Our tests had no ²H, and no ¹⁴N in a molecule. Where water or a CH₃, NH₃ or NH₄ group turns, a measured coupling is an average, and can be far smaller.", "The remaining notes are on the crystal's structure and ground state.", "In a crystal of molecules, the gap in r²SCAN+rVV10 was typically 35 to 45% narrower than by G₀W₀ in our tests."], "structure": {"cell": {"a": 7.258, "b": 10.052, "c": 10.692, "alpha": 88.64, "beta": 78.26, "gamma": 70.77}, "sites": [["C", "2i", 0.0707, 0.2185, 0.1241], ["C", "2i", 0.0662, 0.8662, 0.8431], ["C", "2i", 0.0726, 0.9371, 0.7287], ["C", "2i", 0.1877, 0.878, 0.9246], ["C", "2i", 0.1984, 0.6419, 0.2421], ["C", "2i", 0.203, 0.0121, 0.6941], ["C", "2i", 0.2063, 0.5968, 0.3649], ["C", "2i", 0.2872, 0.3823, 0.7857], ["C", "2i", 0.2835, 0.5444, 0.1389], ["C", "2i", 0.3008, 0.455, 0.3888], ["C", "2i", 0.3169, 0.955, 0.8925], ["C", "2i", 0.3257, 0.0199, 0.7765], ["C", "2i", 0.3762, 0.4036, 0.1607], ["C", "2i", 0.3858, 0.3587, 0.2837], ["C", "2i", 0.3891, 0.2684, 0.6826], ["C", "2i", 0.3936, 0.2889, 0.5567], ["H", "2i", -0.0287, 0.9354, 0.6674], ["H", "2i", 0.0612, 0.266, 0.0318], ["H", "2i", 0.0357, 0.3026, 0.197], ["H", "2i", 0.1261, 0.4248, 0.7904], ["H", "2i", 0.1276, 0.7528, 0.2288], ["H", "2i", 0.181, 0.8285, 1.0158], ["H", "2i", 0.2251, 0.1522, 0.121], ["H", "2i", 0.2105, 0.0629, 0.6036], ["H", "2i", 0.2355, 0.4985, 0.5803], ["H", "2i", 0.3112, 0.3428, 0.8788], ["H", "2i", 0.2785, 0.5785, 0.0424], ["H", "2i", 0.3474, 0.4695, 0.7695], ["H", "2i", 0.41, 0.9624, 0.9571], ["H", "2i", 0.4427, 0.3266, 0.0811], ["H", "2i", 0.4585, 0.2482, 0.2979], ["H", "2i", 0.47, 0.2026, 0.4862], ["O", "2i", 0.3584, 0.9825, 0.3878], ["O", "2i", 0.4049, 0.8892, 0.1653], ["N", "2i", 0.3055, 0.418, 0.5141], ["S", "2i", 0.4892, 0.9006, 0.2748], ["Cl", "2i", 0.1006, 0.7191, 0.4935]], "relaxed_in": "r²SCAN+rVV10", "starting_structure": "a measured one from the Crystallography Open Database"}, "values": {"sites": {"C1": {"Vzz_1e21_V_per_m2": 0.64, "asymmetry": 0.34}, "C2": {"Vzz_1e21_V_per_m2": 3.35, "asymmetry": 0.24}, "C3": {"Vzz_1e21_V_per_m2": 2.96, "asymmetry": 0.02}, "C4": {"Vzz_1e21_V_per_m2": 2.68, "asymmetry": 0.16}, "C5": {"Vzz_1e21_V_per_m2": 2.74, "asymmetry": 0.31}, "C6": {"Vzz_1e21_V_per_m2": 3.17, "asymmetry": 0.21}, "C7": {"Vzz_1e21_V_per_m2": 3.39, "asymmetry": 0.72}, "C8": {"Vzz_1e21_V_per_m2": 1.12, "asymmetry": 0.26}, "C9": {"Vzz_1e21_V_per_m2": 2.36, "asymmetry": 0.17}, "C10": {"Vzz_1e21_V_per_m2": -2.5, "asymmetry": 0.08}, "C11": {"Vzz_1e21_V_per_m2": 3.14, "asymmetry": 0.19}, "C12": {"Vzz_1e21_V_per_m2": -2.12, "asymmetry": 0.19}, "C13": {"Vzz_1e21_V_per_m2": 3.03, "asymmetry": 0.09}, "C14": {"Vzz_1e21_V_per_m2": 2.04, "asymmetry": 0.46}, "C15": {"Vzz_1e21_V_per_m2": 1.57, "asymmetry": 0.08}, "C16": {"Vzz_1e21_V_per_m2": -3.22, "asymmetry": 0.56}, "H1": {"Vzz_1e21_V_per_m2": 2.8, "asymmetry": 0.06, "isotope": "2H", "quadrupole_coupling_size_MHz": 0.194, "highest_NQR_line_MHz": 0.148}, "H2": {"Vzz_1e21_V_per_m2": 2.82, "asymmetry": 0.04, "isotope": "2H", "quadrupole_coupling_size_MHz": 0.195, "highest_NQR_line_MHz": 0.148}, "H3": {"Vzz_1e21_V_per_m2": 2.8, "asymmetry": 0.03, "isotope": "2H", "quadrupole_coupling_size_MHz": 0.194, "highest_NQR_line_MHz": 0.147}, "H4": {"Vzz_1e21_V_per_m2": 2.71, "asymmetry": 0.02, "isotope": "2H", "quadrupole_coupling_size_MHz": 0.187, "highest_NQR_line_MHz": 0.142}, "H5": {"Vzz_1e21_V_per_m2": 2.84, "asymmetry": 0.08, "isotope": "2H", "quadrupole_coupling_size_MHz": 0.196, "highest_NQR_line_MHz": 0.151}, "H6": {"Vzz_1e21_V_per_m2": 2.89, "asymmetry": 0.06, "isotope": "2H", "quadrupole_coupling_size_MHz": 0.2, "highest_NQR_line_MHz": 0.153}, "H7": {"Vzz_1e21_V_per_m2": 2.78, "asymmetry": 0.02, "isotope": "2H", "quadrupole_coupling_size_MHz": 0.192, "highest_NQR_line_MHz": 0.145}, "H8": {"Vzz_1e21_V_per_m2": 2.81, "asymmetry": 0.07, "isotope": "2H", "quadrupole_coupling_size_MHz": 0.194, "highest_NQR_line_MHz": 0.149}, "H9": {"Vzz_1e21_V_per_m2": 3.52, "asymmetry": 0.2, "isotope": "2H", "quadrupole_coupling_size_MHz": 0.243, "highest_NQR_line_MHz": 0.195}, "H10": {"Vzz_1e21_V_per_m2": 2.82, "asymmetry": 0.04, "isotope": "2H", "quadrupole_coupling_size_MHz": 0.195, "highest_NQR_line_MHz": 0.148}, "H11": {"Vzz_1e21_V_per_m2": 2.9, "asymmetry": 0.07, "isotope": "2H", "quadrupole_coupling_size_MHz": 0.2, "highest_NQR_line_MHz": 0.154}, "H12": {"Vzz_1e21_V_per_m2": 2.7, "asymmetry": 0.03, "isotope": "2H", "quadrupole_coupling_size_MHz": 0.187, "highest_NQR_line_MHz": 0.141}, "H13": {"Vzz_1e21_V_per_m2": 2.9, "asymmetry": 0.03, "isotope": "2H", "quadrupole_coupling_size_MHz": 0.201, "highest_NQR_line_MHz": 0.152}, "H14": {"Vzz_1e21_V_per_m2": 2.86, "asymmetry": 0.06, "isotope": "2H", "quadrupole_coupling_size_MHz": 0.198, "highest_NQR_line_MHz": 0.151}, "H15": {"Vzz_1e21_V_per_m2": 2.87, "asymmetry": 0.09, "isotope": "2H", "quadrupole_coupling_size_MHz": 0.198, "highest_NQR_line_MHz": 0.153}, "H16": {"Vzz_1e21_V_per_m2": 2.78, "asymmetry": 0.09, "isotope": "2H", "quadrupole_coupling_size_MHz": 0.192, "highest_NQR_line_MHz": 0.149}, "O1": {"Vzz_1e21_V_per_m2": 12.2, "asymmetry": 0.21, "isotope": "17O", "quadrupole_coupling_size_MHz": 7.52, "highest_NQR_line_MHz": 2.24}, "O2": {"Vzz_1e21_V_per_m2": 12.0, "asymmetry": 0.17, "isotope": "17O", "quadrupole_coupling_size_MHz": 7.42, "highest_NQR_line_MHz": 2.21}, "N": {"Vzz_1e21_V_per_m2": -7.8, "asymmetry": 0.26, "isotope": "14N", "quadrupole_coupling_size_MHz": 3.86, "highest_NQR_line_MHz": 3.14}, "S": {"Vzz_1e21_V_per_m2": -1.46, "asymmetry": 0.11, "isotope": "33S", "quadrupole_coupling_size_MHz": 2.45, "highest_NQR_line_MHz": 1.23}, "Cl": {"Vzz_1e21_V_per_m2": 34.5, "asymmetry": 0.05, "Vzz_axis": "towards a neighbouring C", "isotope": "35Cl", "quadrupole_coupling_size_MHz": 68.1, "highest_NQR_line_MHz": 34.1}}}, "ground_state": {"method": "r²SCAN+rVV10", "program": "dft", "energy_above_hull_meV_per_atom": 225, "magnetic_order": "none"}, "notes_on_the_results": {"notes": ["By Löwdin's projections, Cl's p orbital along the axis of Vzz holds 1.27 electrons, and the two across it 1.93 each on average. These counts move charge from anions to cations, so they compare only between sites with like neighbours, and to about 0.03 electron. In our tests such counts followed large changes of a gradient, but not always those of about 10%.", "The remaining notes are on the crystal's structure and ground state.", "Its volume ends 10% smaller than in the measured structure from which it began. The calculation leaves out thermal and zero-point expansion."]}, "run_times": {"this_property": ["r²SCAN+rVV10 single point with electric field gradients (74 atoms, 60 k-points): 19 s on 16 vCPUs (AMD EPYC).", "r²SCAN+rVV10 single point (74 atoms, 60 k-points): 70 s on 16 vCPUs (Intel Xeon).", "Together these used 24 vCPU-minutes."]}}